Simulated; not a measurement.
{"formula": "La3Ag3Zn", "space_group": "C2/m", "property": "plasma frequency and Fermi velocity", "method": {"name": "r²SCAN", "program": "The DFT code and BoltzTraP2 26.3.1", "known_error": "In our tests on 28 metals, its plasma frequencies missed the measured ones by 13% in the median and were mostly too high, most of all in the magnets Fe and FeSn, at 1.7 and 2.6 times the measured."}, "notes": ["BoltzTraP2 interpolated the bands from 3727 irreducible k-points. The sums over the Fermi surface are at 300 K, without spin–orbit coupling. The plasma frequency is Drude's, unscreened. All electrons are taken to have one mean free path λ, which isn't calculated. Correlations that make electrons heavier are left out.", "These are the figures of the magnetic order that is given, and can change much with that order."], "caution": "The crystal's structure or ground state is in some doubt; see the notes after the results.", "structure": {"cell": {"a": 10.982, "b": 4.52, "c": 15.818, "beta": 108.08}, "sites": [["La", "4i", 0.0448, 0, 0.3942], ["La", "4i", 0.1045, 0, 0.9199], ["La", "4i", 0.2521, 0, 0.2368], ["Ag", "4i", 0.3625, 0, 0.4562], ["Ag", "4i", 0.3917, 0, 0.9216], ["Ag", "4i", 0.4573, 0, 0.7607], ["Zn", "4i", 0.2519, 0, 0.6064]], "relaxed_in": "r²SCAN", "starting_structure": "a calculated one from the Alexandria database"}, "values": {"plasma_frequency_eV": 2.33, "rms_fermi_velocity_1e5_m_per_s": 2.51, "resistivity_times_mean_free_path_1e-16_ohm_m2": 24.8, "lowest_plasma_frequency_eV": 2.01, "highest_plasma_frequency_eV": 2.75, "resistivity_times_mean_free_path_along_best_axis_1e-16_ohm_m2": 19.2, "resistivity_times_mean_free_path_along_worst_axis_1e-16_ohm_m2": 31.4, "spin_polarisation_of_current_percent": -5}, "ground_state": {"method": "r²SCAN", "program": "dft", "energy_above_hull_meV_per_atom": 26, "magnetic_order": "ferromagnetic", "kind_of_order_is_decided_in_this_method": false}, "notes_on_the_results": {"notes": ["The plasma frequency is 2.75 eV along b, 2.18 at 19° from the normal to the bc plane and 2.01 at 19° from c, with a root mean square of 2.33.", "The resistivity times λ is 19.2 × 10⁻¹⁶ Ω m² along b, 27.0 at 15° from the normal to the bc plane and 31.4 at 15° from c, with a harmonic mean of 24.8.", "The mean plasma frequency is 1.61 eV for the majority spin and 1.69 eV for the minority spin, which add in squares. In these sums the two spins have 0.46 and 0.42 states per eV and atom, with root-mean-square velocities of 2.40 and 2.63 × 10⁵ m/s. With one relaxation time, the current's spin polarisation is 5%, in favour of the minority spin.", "The remaining notes are on the crystal's structure and ground state.", "The magnetic order is undecided, since a rougher run with opposed spins, which are slight within the atomic spheres, ended near or below parallel spins and wasn't followed up. DFT often gives a metal weak moments that the real one lacks, so this one's may not be real."]}, "run_times": {"this_property": ["r²SCAN single point with band energies, 19 runs (14 atoms, 288 k-points, spin-polarised): from 99 s (bands at 64 k-points) to 4.5 min (bands at 426 k-points) on 16 vCPUs, summing to 53 min.", "BoltzTraP2, band interpolation and Boltzmann transport, 4 runs (14 atoms, 23 bands): from 3 s (64 irreducible k-points) to 8 s (1,093 irreducible k-points) on 4 vCPUs (Intel Xeon), summing to 20 s.", "BoltzTraP2, band interpolation and Boltzmann transport (14 atoms, 23 bands, 3,727 irreducible k-points): 41 s on 32 vCPUs (Intel Xeon).", "Together these used 15 vCPU-hours."]}}